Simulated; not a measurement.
{"formula": "Lu2Ni12As7", "space_group": "P-6", "property": "orbital make-up of the electronic states", "method": {"name": "r²SCAN, with Löwdin's projections of the states", "program": "our DFT code", "known_error": "In our tests on 61 crystals, our DFT code and VASP agreed within 0.05 eV on a centre and 1 point on a share nine times in ten, but another choice of orbitals often changes a share by 10 to 60% of itself, and typically moves a centre by 0.1 eV, or by 0.3 for an early metal's d and 0.7 for a metal's p."}, "notes": ["Our DFT code projects the states on free atoms' orbitals, made orthogonal by Löwdin's method, and our own script averages over energy, so counts and shares are approximate.", "A shell's centre is the mean energy of the middle 80% of its filled states, over all its element's atoms, and its marks are the means around their 10% and 90% points. Its count includes its share of the bonds, so a formally empty shell has one too.", "Energies are from the Fermi level, and states are counted down to −12 eV, or −17 for Lu 5d, As 4s and As 4p. A shell may have gaps between its marks, so its centre is a mean and needn't be a level. Weight in a distant band can pull a mark far out, and the centre too.", "Densities of states are of both spins, and are converged to about 5%, except beside narrow peaks and in dips. Those at the Fermi level are averaged over about 0.1 eV, so beside a steep edge they take in its tail.", "The rest of the states lies in shells that aren't named, such as most elements' outer s, or in no orbital, as between the atoms. Most metals' empty p shells aren't projected on, so their neighbours' counts and shares take in part of that weight.", "The d shell of Lu is wide enough to take in part of the neighbours' states, so its weight in the filled states and at the Fermi level can be too high.", "r²SCAN puts Lu's filled 4f levels too high, so their centre is too shallow.", "These states are calculated without spin–orbit coupling, which would split Lu 4f."], "structure": {"cell": {"a": 9.273, "c": 3.764}, "sites": [["Lu", "1a", 0, 0, 0], ["Lu", "1d", "1/3", "2/3", 0.5], ["Ni", "3j", 0.1047, 0.3923, 0], ["Ni", "3j", 0.3868, 0.2059, 0], ["Ni", "3k", 0.0445, 0.7611, 0.5], ["Ni", "3k", 0.5499, 0.1211, 0.5], ["As", "1e", "2/3", "1/3", 0], ["As", "3j", 0.0732, 0.6218, 0], ["As", "3k", 0.2576, 0.0361, 0.5]], "relaxed_in": "r²SCAN", "starting_structure": "a calculated one from the Materials Project"}, "values": {"filled_shells": {"Lu 5d": {"electrons_per_atom": 2.5, "centre_eV": null, "lower_mark_eV": null, "upper_mark_eV": -0.4}, "Lu 4f": {"electrons_per_atom": 14.0, "centre_eV": -5.27, "lower_mark_eV": -5.4, "upper_mark_eV": -5.1}, "Ni 3d": {"electrons_per_atom": 8.9, "centre_eV": -2.17, "lower_mark_eV": -4.1, "upper_mark_eV": -0.8}, "As 4s": {"electrons_per_atom": 1.6, "centre_eV": -12.73, "lower_mark_eV": -13.7, "upper_mark_eV": -8.6}, "As 4p": {"electrons_per_atom": 3.8, "centre_eV": -5.15, "lower_mark_eV": -7.1, "upper_mark_eV": -2.0}}, "states_at_the_fermi_level_per_eV_per_atom": 0.52, "mean_states_per_eV_per_atom_in_ranges_from_the_fermi_level": {"−1.5 to 0 eV": 0.95, "−0.3 to 0 eV": 0.75, "0 to 0.3 eV": 0.39, "0 to 1.5 eV": 0.41}, "shares_at_the_fermi_level_percent": {"Ni 3d": 67, "As 4p": 19, "Lu 5d": 8, "As 4s": 2, "the rest": 4}, "states_at_the_fermi_level_per_eV_per_atom_of_its_element": {"Lu 5d": 0.46, "Lu 4f": 0.002, "Ni 3d": 0.61, "As 4s": 0.024, "As 4p": 0.3}}, "ground_state": {"method": "r²SCAN", "program": "our DFT code", "energy_above_hull_meV_per_atom": 0, "magnetic_order": "none"}, "notes_on_the_results": {"notes": ["Part of Lu 5d lies far down, among the s bands, which pull its lower mark down to −10.9 eV, and can pull its centre too, which comes out at −3.69 eV, so neither is given as a value.", "Within 1.5 eV of the Fermi level the density of states, per eV and atom and averaged over about 0.1 eV, is highest (2.24) at the lower end of that range. Within 1.5 eV of the Fermi level it is lowest (0.29) at the upper end of that range."]}, "run_times": {"this_property": ["Our DFT code, r²SCAN single point with density of states (21 atoms, 250 k-points, 1,152-point k-mesh for the density of states): 2.2 min on 16 vCPUs (AMD EPYC)."]}}